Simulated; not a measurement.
{"film": "amorphous In–Ga–Zn oxide (In:Ga:Zn = 5:1:3)", "defect": "a proton", "series": "Protons in whole cells of amorphous In–Ga–Zn oxides, from film to film", "method": "Plane-wave PAW DFT in our DFT code, at the one k-point (¼, ¼, ¼) and at the film's own fixed lattice. r²SCAN found the structures, with the middle of a smooth cutoff at 330 eV in the searches and then at 540 eV. HSE06, DD-PBE0 and HISS are single points at those structures, at 510 eV. DD-PBE0 has 1/ε∞ = 0.255 of exact exchange, by the film's calculated ε∞, and HISS is a double range-separated hybrid. An even number of electrons was relaxed without spin, and then tested for a lower magnetic state in r²SCAN, but not in the hybrids. \"HSE06, relaxed\" has each structure converged again in HSE06. The search alone was at the k-point (½, ½, ½). A site is named by the metals about its O in the perfect film. The proton was relaxed from three starts on every O, and from more on the lower ones, with no anneal of the film. The hydride was relaxed in holes throughout the cell, and again about the lowest. A minimum or a hop wasn't kept if its atoms that move over 0.5 Å are 20 or more, and form a chain across the cell, and so join their own images. A glass can relax for good when it's disturbed. So at low or limiting minima the defect was undone and the film relaxed, and any gain of over 0.05 eV was added back there, and at each minimum that is nearer to that film than to the first. That test can miss a gain, so a low site may still owe some of its depth to one. It can also find a gain that a form hadn't taken, which puts that form too high. At −1, H was also searched throughout the cell as a hydroxyl beside two electrons that metals trap, mostly by drawing two metals together as the O between them made way. That search was at (¼, ¼, ¼), and passed over any form whose undoing left the glass itself lower. Each such form has its own correction for images. It had no hops, so how fast it arises is unknown. The table's energies are r²SCAN single points at 540 eV on the search's structures. An O's lowest minimum may also be one that the search for hops came upon, and the low sites were searched hardest. The cell's lowest were relaxed again at 540 eV. A linear fit of ours, of the hybrids' energies to interatomic distances, then picked any further minima of charge +1 that a hybrid might put under the lowest, and up to three of those were converged too. One was passed over if it lay in another relaxed film, or if its own or a neighbour's undoing showed a gain in r²SCAN, or by that fit one of over half its depth in a hybrid. No value is the fit's. A formation energy has the Fermi level at the same method's conduction edge, with the atoms at rest, counts O from ½O₂ and H from ½H₂, and has Kumagai and Oba's correction for a charge's images, as the mean over the cell's converged structures at that charge. The level is the Fermi level at which the lowest forms that were found at the two charges tie, wherever they lie in the cell. It's counted from that edge, so one in the gap is negative. Lengths, charges and harmonic wavenumbers are r²SCAN's. In, Ga and Zn count as bonded to O within 2.65, 2.35 and 2.5 Å, and to H within 2.45, 2.2 and 2.25. A bond to O is broken or made if it passes that by 0.15 Å on both sides.", "film's_making": "The film is modelled by 6 cubic, periodic and stoichiometric cells of 168 atoms, with no surface and no hydrogen of their own. A learned potential cooled each from a melt, at 10 K/ps from 1,900 to 700 K, at no pressure. 2 more of this film's cells were dropped for beginning to crystallise. r²SCAN relaxed the cells to zero pressure, though a cube keeps a shear stress of about 1 GPa, and aged them: it put a vacancy (neutral, and +2) or a proton at each O, or a hydride beside each metal atom, relaxed, undid that and relaxed again, and kept any form that was over 0.04 eV lower with no O–O or metal–metal bond. A wider search can still find lower ones. A sputtered or ALD film isn't made so, and its structure may differ.", "known_errors": "In six cells of different compositions, r²SCAN's search for the proton went on with more starts at every O and about 70% more hops, which lowered the lowest site in one, by 0.06 eV. An anneal by a learned potential, of 32 ps at up to 900 K, then led to a deeper site in two, by 0.12 and 0.18 eV (9 and 15% of the long-range barrier), or in all six, by up to 0.5, if changes that span the cell count. None of those cells was of lowered density. Some of a site's depth in a hybrid may be a gain of the film's that r²SCAN lacks. The remaining tests were of defects at single sites in such films. Forms in five compositions were relaxed again in cells eight times as large, in r²SCAN at the lower cutoff and with no new search. Some bare vacancies then gave their electrons to the band, and fell by 0.4 to 1.5 eV (30% of r²SCAN's gap or more), so the small cell can hold forms that a film wouldn't. They were all three neutral ones whose filled level lay within 0.3 eV of the conduction edge, three of 13 from there to 0.7, and seven of nine at +1 within 0.6, but none of 13 deeper forms. With electrons kept at the defect, 39 levels moved by 0.05 eV (root mean square; 4% of that gap), and 81 formation energies by 0.06, but 20 others, in which more than five atoms move over 0.5 Å, by 0.18 (15%). At the same structures, 16 r²SCAN levels differed in VASP by 0.04 eV, and 40 formation energies by 0.07 (root mean squares; 3 and 5% of the gap). From each method's conduction edge, 29 levels lay on average 0.57 eV higher in r²SCAN than in the RPA with G₀W₀'s edge, and 0.40 higher in HSE06 (19 and 14% of G₀W₀'s gap). DD-PBE0's and HISS's differed from the RPA's by 2 and 5% of it (root mean squares), though their gaps are 17% wider. Those tests were made before the hydroxyl was searched at −1. With about twice the starts its energy stayed within 0.05 eV at 17 of 24 sites, fell at six, by up to 0.3 eV (about 25% of r²SCAN's gap), and rose at one, by 0.4. A site then also starts from the whole cell's other minima, which lowered about one in eight, by a median of 0.3 eV and up to 1.2. Others may be missed by as much. In cells eight times as large, 20 forms with two electrons trapped beside one H were relaxed again too. Five of the nine whose filled level lay over r²SCAN's conduction edge or within 0.3 eV of it gave them to the band, but none of 11 deeper ones. With their electrons kept, their levels moved by 0.05 eV (root mean square; 3% of r²SCAN's gap). With the hydroxyl, 13 r²SCAN levels differed in VASP by 0.02 eV (2% of the gap), and 11 lay on average 0.57 eV over the RPA's, HSE06's 0.36 over, DD-PBE0's 0.04 under and HISS's 0.06 over (19, 12, 1 and 2% of G₀W₀'s gap). The correction for images puts its whole charge at the H, which by a model of two point charges lowers its level by about 0.02 eV.", "lab_check": "We found no measured thermodynamic level or formation energy of this defect in an amorphous film, so those and their trends with composition are unchecked. r²SCAN and HSE06 make H a shallow donor in crystalline ZnO, In₂O₃ and β-Ga₂O₃, as H or muonium is observed to be, while DD-PBE0 and HISS put its (+1/−1) level 0.3 eV under β-Ga₂O₃'s conduction edge. In dense amorphous InGaZnO₄ each method makes the lowest H⁺ stabler than the lowest H⁻ up to the conduction edge, in all eight cells, and in HSE06 no neutral atom was stable at any of 58 sites, as measured carriers and muons imply. A hydroxyl beside two trapped electrons, which was searched after that check, is stabler than the cell's lowest H⁺ at the edge in one of them in DD-PBE0 and HISS, and in none in r²SCAN or HSE06. With no bar set, H⁻'s filled level there (at the 50 or so sites where it stood out from the valence band) was on average 27% shallower in HSE06 than a measured state that grows with H but may be OH's, and 3 to 6% deeper in HISS and DD-PBE0. Five of hydrogen's harmonic wavenumbers in crystalline ZnO and In₂O₃ were 5.3% from measured ones in r²SCAN (root mean square, with the stretches' anharmonicity taken out), which just misses our bar of 5%. HSE06's gap of amorphous InGaZnO₄ is 21% under measured ones, and DD-PBE0's and HISS's are 8 to 9% over.", "cell": {"name": "cell 4", "atoms": "In40 Ga8 Zn24 O96", "side_Å": 13.02, "film's_density_g/cm³": 6.31, "defects_per_cm³": "5e+20"}, "table_in_r²SCAN": {"columns": "the O and its metals; and at its lowest minimum, H's distances to that O and to the next in Å, the furthest move of an atom of the film in Å, and the energy. Energies are in eV, over the table's lowest.", "rows": ["72 In3Ga 0.977 2.06 0.8 0.82", "73 In2GaZn 0.973 2.26 0.3 0.57", "74 In2GaZn 1.006 1.66 0.6 1.29", "75 InGa2 0.982 2.22 0.4 1.45", "76 InZn3 0.976 2.41 1.8 0.97", "77 InGa2 1.028 1.53 0.8 1.05", "78 InGaZn2 0.979 1.94 1.2 0.56", "79 In3Zn 1.014 1.63 1.1 0.93", "80 In2Zn 0.983 1.82 1.1 0.00", "81 In2Zn2 0.970 2.50 1.1 0.79", "82 In3 1.031 1.56 0.6 0.72", "83 In3Zn 0.989 1.75 1.0 0.36", "84 In2Zn2 0.977 2.06 0.3 1.10", "85 In2Zn 1.001 1.57 0.5 0.53", "86 InGaZn 0.982 2.09 0.5 1.58", "87 In2Zn2 0.978 2.16 0.6 1.67", "88 In4 0.994 1.75 1.2 0.36", "89 In2Ga 0.971 2.53 0.7 0.91", "90 In3Zn 0.989 1.85 0.5 0.68", "91 In3Ga 0.996 1.78 0.4 0.99", "92 In3 1.015 1.68 0.5 0.60", "93 In3Zn 0.994 1.81 0.5 1.43", "94 In2Ga 1.075 1.44 0.3 0.92", "95 In3Zn 0.980 2.01 0.9 1.24", "96 In2Zn2 0.972 2.40 0.9 1.39", "97 In2Zn 1.018 1.59 0.6 0.64", "98 Zn4 0.971 2.14 1.0 1.37", "99 GaZn2 0.983 2.01 0.5 0.25", "100 In4 1.005 1.68 0.5 1.09", "101 In2GaZn 1.023 1.51 0.8 0.62", "102 In4 0.994 1.80 0.5 0.64", "103 InGaZn 0.976 2.27 0.5 0.96", "104 In3Zn 0.969 2.43 0.9 1.25", "105 In3 0.995 1.83 0.5 0.18", "106 InGaZn 0.993 1.87 0.5 0.38", "107 In3Zn 0.981 1.90 0.9 0.70", "108 In2Zn2 1.020 1.61 1.3 0.47", "109 In2GaZn 0.984 1.91 0.8 1.38", "110 In3Zn 0.990 1.90 0.8 0.85", "111 InGaZn2 0.977 2.38 2.4 0.96", "112 In2Ga 0.980 1.89 1.0 0.45", "113 In2Zn2 0.982 1.91 1.1 0.36", "114 In3Zn 0.979 2.15 1.0 0.53", "115 In2Zn2 0.997 1.74 0.6 0.00", "116 In4 0.972 2.45 0.7 1.00", "117 In2Zn2 0.981 2.07 0.5 1.34", "118 In2GaZn 1.016 1.53 0.7 0.68", "119 In3Zn 0.981 1.96 0.9 1.04", "120 InGaZn2 0.974 2.26 0.5 1.42", "121 In4 0.975 2.03 0.5 0.90", "122 In2Zn2 1.001 1.66 1.0 0.86", "123 In2GaZn 0.974 2.07 0.7 0.91", "124 In3 0.976 1.98 0.2 0.66", "125 In3Zn 0.970 1.89 0.5 1.43", "126 In2Zn2 0.993 1.72 0.8 1.06", "127 In2Zn 0.971 2.76 0.5 1.05", "128 In3Zn 0.976 2.37 1.0 1.18", "129 InZn3 0.979 1.99 0.9 0.94", "130 In2Zn2 0.973 2.05 0.9 0.94", "131 In3Zn 0.995 1.76 0.9 1.05", "132 In3Zn 0.976 2.07 0.3 1.04", "133 In3 0.984 1.91 0.4 0.85", "134 In4 0.976 2.06 0.5 1.50", "135 InGaZn2 0.996 1.76 0.7 1.02", "136 In3Zn 0.972 2.13 0.7 1.23", "137 In2Zn2 1.000 1.66 1.2 0.56", "138 In2Ga 1.012 1.60 1.0 0.83", "139 In3 0.969 2.86 0.4 0.69", "140 In3 1.048 1.45 0.3 0.35", "141 In3Zn 0.978 2.23 0.3 1.24", "142 In2GaZn 0.997 1.74 0.5 1.15", "143 In4 0.977 2.04 0.6 0.69", "144 GaZn2 1.018 1.55 0.4 0.31", "145 In3Zn 1.014 1.54 0.9 1.25", "146 In3Zn 1.017 1.57 0.4 1.19", "147 In2Zn2 0.978 2.27 1.4 0.89", "149 In2GaZn 0.977 2.33 1.0 0.94", "150 In2Zn2 0.977 1.84 0.5 1.49", "151 In2Ga 0.981 1.77 0.8 0.72", "152 InGaZn2 1.039 1.52 0.6 1.18", "153 In3Zn 0.980 1.97 0.5 0.47", "154 In2Zn 0.972 2.25 0.2 0.77", "155 In3Zn 0.977 2.05 0.3 1.23", "156 In4 0.985 2.00 0.4 1.33", "157 In3Zn 0.976 2.04 0.4 0.85", "158 In2Zn2 1.022 1.63 0.9 0.55", "159 In2Zn 0.971 2.13 0.4 0.67", "160 In3Ga 0.975 2.24 0.7 1.16", "161 Ga2Zn 0.976 2.27 0.5 0.86", "162 In2GaZn 0.970 2.37 0.9 1.10", "163 In2Zn2 1.010 1.65 0.6 1.04", "164 In4 1.046 1.44 0.5 0.57", "165 In3Ga 1.027 1.52 1.0 1.03", "166 InGaZn2 1.004 1.70 0.9 1.20", "167 In3 0.988 1.79 0.3 0.80"], "mean_eV": 0.9, "standard_deviation_eV": 0.36, "mean_by_metals_eV": {"In3": "0.61 at 8 sites", "In2Zn": "0.61 at 6 sites", "In2Ga": "0.77 at 5 sites", "In4": "0.90 at 9 sites", "In2Zn2": "0.91 at 16 sites", "In2GaZn": "0.96 at 9 sites", "InGaZn": "0.97 at 3 sites", "In3Ga": "1.00 at 4 sites", "In3Zn": "1.01 at 21 sites", "InGaZn2": "1.06 at 6 sites"}}, "O_on_which_no_minimum_was_kept": {"In2Zn": 1}, "cell's_gap_eV": {"r²SCAN": 1.19, "HSE06": 2.26, "DD-PBE0": 3.0, "HISS": 3.17, "HSE06, relaxed": 2.32}, "lowest_at_charge_+1": [{"site": "O 80 (In2Zn)", "its_metals_in_the_perfect_film_(and_how_many_O_each_has)": "Zn at 1.98 Å (4 O), In at 2.08 Å (5 O), In at 2.12 Å (5 O)", "hydrogen_is": "a hydroxyl", "hydrogen": [{"nearest_O_Å": 0.983, "next_O_Å": 1.82, "between_those_O_Å": 2.76, "nearest_O's_metals": "Zn at 2.01 Å (4 O), In at 2.11 Å (5 O)", "Bader_charge_e": 0.61}], "H's_wavenumbers_cm⁻¹": [3374, 1008, 846], "film's_change": {"furthest_move": "Zn by 1.11 Å", "move_over_0.5_Å": "2 Zn, 1 In and 1 O", "bonds_broken": "1 In–O and 2 Zn–O", "bonds_made": "1 In–O and 2 Zn–O"}, "atoms_within_3.5_Å_xyz": "H 0.00 0.00 0.00; O -0.36 0.28 0.87; O 0.84 -1.01 -1.26; Zn 0.39 -1.28 1.89; In 0.51 1.94 1.85; O -0.52 -2.66 0.83; Zn 2.57 -1.25 -0.55; In -1.10 2.64 -1.01; In 0.39 -0.08 -3.04; O 2.29 -1.53 1.36; O -2.24 1.11 -1.80; O 0.64 3.10 0.12; O 0.15 1.98 -2.55; In 0.03 -2.93 -1.51", "formation_energy_eV": {"r²SCAN": -1.49, "HSE06": -1.33, "DD-PBE0": -1.01, "HISS": -0.99, "HSE06, relaxed": -1.3}}, {"site": "O 115 (In2Zn2)", "its_metals_in_the_perfect_film_(and_how_many_O_each_has)": "Zn at 1.91 Å (4 O), In at 2.10 Å (5 O), Zn at 2.19 Å (5 O), In at 2.34 Å (6 O)", "hydrogen_is": "a hydroxyl", "hydrogen": [{"nearest_O_Å": 0.997, "next_O_Å": 1.74, "between_those_O_Å": 2.73, "nearest_O's_metals": "Zn at 1.96 Å (4 O), In at 2.21 Å (6 O), In at 2.62 Å (6 O)", "Bader_charge_e": 0.62}], "H's_wavenumbers_cm⁻¹": [3104, 1241, 919], "film's_change": {"furthest_move": "O by 0.64 Å", "move_over_0.5_Å": "1 O", "bonds_broken": "1 In–O and 1 Zn–O", "bonds_made": "1 In–O"}, "atoms_within_3.5_Å_xyz": "H 0.00 0.00 0.00; O 0.39 0.36 -0.84; O -0.69 -0.80 1.38; Zn 0.93 2.16 -0.28; O -1.40 -1.48 -1.22; In 0.74 -1.58 -1.82; O -2.33 1.36 0.11; In -2.03 0.47 -1.85; In -1.23 -2.74 0.53; In -1.95 0.55 2.30; O 0.93 2.49 1.64; In 0.50 -1.45 3.00; O 0.61 -3.37 -0.37; O 2.29 -0.39 2.55", "formation_energy_eV": {"r²SCAN": -1.49, "HSE06": -1.35, "DD-PBE0": -1.03, "HISS": -1.05, "HSE06, relaxed": -1.32}}, {"site": "O 80 (In2Zn)", "its_metals_in_the_perfect_film_(and_how_many_O_each_has)": "Zn at 1.98 Å (4 O), In at 2.08 Å (5 O), In at 2.12 Å (5 O)", "hydrogen_is": "a hydroxyl", "hydrogen": [{"nearest_O_Å": 0.989, "next_O_Å": 1.82, "between_those_O_Å": 2.8, "nearest_O's_metals": "In at 2.23 Å (5 O), Zn at 2.28 Å (5 O), In at 2.28 Å (5 O)", "Bader_charge_e": 0.6}], "H's_wavenumbers_cm⁻¹": [3274, 1107, 812], "film's_change": {"furthest_move": "Zn by 0.90 Å", "move_over_0.5_Å": "3 Zn and 2 O", "bonds_broken": "2 In–O and 4 Zn–O", "bonds_made": "1 In–O and 4 Zn–O"}, "atoms_within_3.5_Å_xyz": "H 0.00 0.00 0.00; O -0.45 0.48 0.74; O 0.74 -1.12 -1.23; Zn 0.33 -1.27 1.98; In -1.06 2.28 -0.52; O -0.58 -2.66 0.88; Zn 2.48 -1.34 -0.54; In 0.61 1.90 2.09; O -0.01 1.87 -2.33; O 2.21 -1.64 1.34; In 0.36 -0.19 -3.04; O 0.69 3.08 0.37; O -2.49 1.22 -1.57; O 1.34 0.26 3.07; In -0.03 -3.06 -1.49", "formation_energy_eV": {"r²SCAN": -1.42, "HSE06": -1.24, "DD-PBE0": -0.92, "HISS": -0.84, "HSE06, relaxed": -1.21}}], "lowest_H⁻_at_charge_−1,_from_174_starts": [{"hydrogen_is": "H on metal", "hydrogen": [{"nearest_O_Å": 2.596, "its_metals": "Zn at 1.71 Å (4 O), In at 2.27 Å (5 O), In at 2.38 Å (5 O)", "Bader_charge_e": -0.49}], "H's_wavenumbers_cm⁻¹": [1288, 769, 673], "film's_change": {"furthest_move": "Zn by 0.85 Å", "move_over_0.5_Å": "1 Zn", "bonds_broken": "1 In–O and 1 Zn–O", "bonds_made": "1 In–O and 1 Zn–O"}, "atoms_within_3.5_Å_xyz": "H 0.00 0.00 0.00; Zn -1.52 -0.48 -0.63; In -0.52 2.18 0.38; In 1.27 -1.32 -1.53; O -0.42 -0.56 -2.50; O -2.04 -0.77 1.63; O 2.64 -0.75 -0.02; O 0.24 2.32 -1.56; O -2.47 1.29 -0.29; Ga 2.12 -0.96 1.74; O 1.12 0.27 2.69; O 1.55 2.35 0.84; O 0.44 -3.07 -0.74; Zn -0.69 -1.64 2.76; Zn 0.50 1.17 -3.11; O 1.06 -2.42 2.13; O -2.48 -2.16 -0.85; In 2.34 2.22 -1.07; O 2.35 0.67 -2.43; O -1.33 2.29 2.29", "formation_energy_eV": {"r²SCAN": 1.14, "HSE06": 0.99, "DD-PBE0": 0.66, "HISS": 0.6, "HSE06, relaxed": 0.95}}, {"hydrogen_is": "H on metal", "hydrogen": [{"nearest_O_Å": 2.59, "its_metals": "Zn at 1.78 Å (3 O), In at 1.83 Å (5 O)", "Bader_charge_e": -0.42}], "H's_wavenumbers_cm⁻¹": [1414, 1119, 695], "film's_change": {"furthest_move": "O by 1.10 Å", "move_over_0.5_Å": "6 O", "bonds_broken": "2 In–O and 4 Zn–O", "bonds_made": "1 In–O and 2 Zn–O"}, "atoms_within_3.5_Å_xyz": "H 0.00 0.00 0.00; Zn 1.10 1.23 0.65; In -1.58 0.92 -0.16; Zn 1.07 0.14 -2.14; O -0.88 0.30 -2.42; O -0.52 2.03 1.61; O 1.39 -1.72 -1.59; O 1.90 1.68 -1.08; O 2.19 0.03 1.72; O -2.71 -0.49 0.91; O -0.61 2.98 -0.93; O 0.93 -2.72 1.89", "formation_energy_eV": {"r²SCAN": 1.16, "HSE06": 1.05, "DD-PBE0": 0.72, "HISS": 0.7, "HSE06, relaxed": 1.01}}], "level_(+1/−1)_with_H⁻_alone_at_−1,_from_the_conduction_edge_eV": {"r²SCAN": 1.32, "HSE06": 1.17, "DD-PBE0": 0.85, "HISS": 0.83, "HSE06, relaxed": 1.14}, "methods_agree_on_its_sign": true, "lowest_hydroxyls_beside_two_trapped_electrons_at_charge_−1,_from_402_starts": [{"hydrogen_is": "a hydroxyl", "hydrogen": [{"nearest_O_Å": 0.965, "next_O_Å": 2.42, "between_those_O_Å": 3.0, "nearest_O's_metals": "Zn at 2.13 Å (5 O), In at 2.29 Å (6 O), In at 2.31 Å (6 O)", "Bader_charge_e": 0.55}], "trapped_electrons": {"of_the_highest_filled_level": "In with 3 O has 23% (and gains 0.71 e), In with 5 O has 12% (and gains 0.37 e)", "closest_of_those_metals": "In–In at 2.88 Å, against 3.43 in the perfect film"}, "H's_wavenumbers_cm⁻¹": [3752, 785, 479], "film's_change": {"furthest_move": "O by 2.56 Å", "move_over_0.5_Å": "1 O and 1 Zn", "bonds_broken": "2 In–O and 1 Zn–O", "bonds_made": "2 In–O and 2 Zn–O"}, "atoms_within_3.5_Å_xyz": "H 0.00 0.00 0.00; O 0.09 0.43 -0.86; O 1.38 0.77 1.83; Ga 2.41 -0.41 0.87; O 1.39 -1.93 1.21; Zn -1.58 0.22 -2.16; In -0.41 2.64 -0.53; In 1.45 -0.71 -2.35; Zn -0.21 -1.69 2.35; O 2.90 -0.21 -0.88; O 0.65 -2.54 -1.69; In -2.66 1.10 1.24; O -2.33 1.82 -1.31; O -1.24 2.67 1.39; O -2.30 -1.58 -1.81; O -1.40 -2.77 1.25; O 1.66 2.92 -0.04; In 0.34 -3.47 0.15", "formation_energy_eV": {"r²SCAN": 0.57, "HSE06": 0.4, "DD-PBE0": 0.08, "HISS": 0.15, "HSE06, relaxed": 0.35}, "notes": ["Here, in r²SCAN, the highest filled level lies over the conduction edge or within 0.3 eV of it, so in a larger cell the band may take its electrons.", "The film doesn't go back once this form is undone, but in r²SCAN stays 1.69 eV over where it began, which could hide a gain of its own."]}, {"hydrogen_is": "a hydroxyl", "hydrogen": [{"nearest_O_Å": 0.982, "next_O_Å": 1.94, "between_those_O_Å": 2.87, "nearest_O's_metals": "Zn at 2.01 Å (4 O), In at 2.31 Å (5 O), Zn at 2.38 Å (5 O)", "Bader_charge_e": 0.59}], "trapped_electrons": {"of_the_highest_filled_level": "In with 3 O has 22% (and gains 0.72 e), In with 5 O has 11% (and gains 0.28 e)", "closest_of_those_metals": "In–In at 2.98 Å, against 3.49 in the perfect film"}, "H's_wavenumbers_cm⁻¹": [3414, 869, 776], "film's_change": {"furthest_move": "O by 1.53 Å", "move_over_0.5_Å": "1 O and 1 Zn", "bonds_broken": "1 In–O and 1 Zn–O", "bonds_made": "1 Zn–O"}, "atoms_within_3.5_Å_xyz": "H 0.00 0.00 0.00; O 0.55 -0.76 0.29; O -1.53 1.18 -0.09; Zn -0.09 -2.46 -0.60; In -1.99 0.24 1.78; In 2.67 -1.03 -0.59; Zn 0.64 -1.85 2.40; In -0.71 2.91 -0.95; O -2.99 -1.19 0.65; O 2.38 0.12 -2.38; O -0.96 -1.02 3.07; O 1.59 -2.52 -1.74; O -0.36 -3.20 1.24; O 0.11 2.11 -2.76; O -1.00 1.82 2.80; In -3.38 0.30 -0.81", "formation_energy_eV": {"r²SCAN": 0.78, "HSE06": 0.58, "DD-PBE0": 0.27, "HISS": 0.45, "HSE06, relaxed": 0.55}, "notes": ["Here, in r²SCAN, the highest filled level lies over the conduction edge or within 0.3 eV of it, so in a larger cell the band may take its electrons."]}, {"hydrogen_is": "a hydroxyl", "hydrogen": [{"nearest_O_Å": 0.968, "next_O_Å": 2.39, "between_those_O_Å": 3.22, "nearest_O's_metals": "Zn at 2.01 Å (4 O), In at 2.38 Å (5 O), In at 2.48 Å (6 O)", "Bader_charge_e": 0.57}], "trapped_electrons": {"of_the_highest_filled_level": "In with 4 O has 17% (and gains 0.50 e), In with 4 O has 15% (and gains 0.49 e)", "closest_of_those_metals": "In–In at 2.74 Å, against 2.95 in the perfect film"}, "H's_wavenumbers_cm⁻¹": [3689, 823, 592], "film's_change": {"furthest_move": "O by 2.20 Å", "move_over_0.5_Å": "3 O and 1 In", "bonds_broken": "4 In–O", "bonds_made": "3 In–O"}, "atoms_within_3.5_Å_xyz": "H 0.00 0.00 0.00; O 0.20 -0.94 0.13; O 0.53 2.19 0.80; Zn 2.03 -1.54 -0.43; O -1.84 0.30 1.79; Zn -2.61 0.20 -0.06; In 2.25 1.73 -0.45; In -0.99 -1.70 2.16; O -2.27 -1.06 -1.62; O -2.16 1.82 -0.96; In -0.86 -2.58 -1.24; In -0.20 1.50 2.73; O 0.44 -0.59 3.24; O 3.34 0.51 0.87; O -1.57 -3.03 0.70; O 1.15 -2.94 -1.47", "formation_energy_eV": {"r²SCAN": 0.8, "HSE06": 0.7, "DD-PBE0": 0.39, "HISS": 0.48, "HSE06, relaxed": 0.66}, "notes": ["Here, in r²SCAN, the highest filled level lies over the conduction edge or within 0.3 eV of it, so in a larger cell the band may take its electrons.", "The film doesn't go back once this form is undone, but in r²SCAN stays 1.34 eV over where it began, which could hide a gain of its own."]}], "that_level_with_the_lower_of_H⁻_and_a_hydroxyl_beside_two_trapped_electrons_eV": {"r²SCAN": 1.03, "HSE06": 0.88, "DD-PBE0": 0.56, "HISS": 0.6, "HSE06, relaxed": 0.84}, "methods_agree_on_that_one's_sign": true, "note_on_it": "In r²SCAN it rests on a shallow trap, whose electrons the band may take in a larger cell.", "notes": ["The defect was undone at 61 minima of charge +1, and the film gained under 0.05 eV at each."], "run_times": ["rough r²SCAN relaxations of a search, in our DFT code, 48 runs (169 atoms): 283 to 584 s each on 8 vCPUs (AMD EPYC, Intel Xeon).", "rough r²SCAN relaxations of a search, in our DFT code, 28 runs (168 to 169 atoms): 12 to 61 s each on one H200.", "r²SCAN single points at the search's sites, with the search for lower states, in our DFT code, 4 runs (169 atoms): 87 to 127 s each on one H200.", "r²SCAN single points at the search's sites, with the search for lower states, in our DFT code (169 atoms): 18 s on one H100.", "rough r²SCAN relaxations of a search, in our DFT code (169 atoms): 34 s on one H100.", "r²SCAN relaxation and single point, in our DFT code, 10 runs (168 to 169 atoms): 12 to 19 s each on one H200.", "single points in HSE06, DD-PBE0, HISS, with the search for lower states, in our DFT code, 21 runs (168 to 169 atoms): 38 to 58 s each on one H200.", "HSE06 relaxation and single point, in our DFT code, 10 runs (168 to 169 atoms): 24 to 30 s each on one H200.", "single points in r²SCAN, HSE06, DD-PBE0, HISS, with the search for lower states, in our DFT code (168 atoms): 146 s on one H200.", "single points in HSE06, with the search for lower states, in our DFT code (168 atoms): 41 s on one H200.", "the whole cell's rough r²SCAN force constants, by finite differences, in our DFT code, 18 runs (169 atoms): 128 to 189 s each on one H200.", "r²SCAN saddle search and single point, in our DFT code, 11 runs (169 atoms): 16 to 24 s each on one H200.", "HSE06 saddle search and single point, in our DFT code, 10 runs (169 atoms): 29 to 54 s each on one H200.", "HSE06 saddle search and single point, in our DFT code, 5 runs (169 atoms): 30 to 50 s each on one H100.", "the molecule H₂ in each method, in our DFT code (2 atoms): 44 s on one H200.", "r²SCAN saddle search and single point, in our DFT code, 4 runs (169 atoms): 220 to 305 s each on 8 vCPUs (AMD EPYC, Intel Xeon).", "single points in HSE06, DD-PBE0, HISS, with the search for lower states, in our DFT code, 7 runs (169 atoms): 45 to 70 s each on one H100.", "the whole cell's rough r²SCAN force constants, by finite differences, in our DFT code, 4 runs (169 atoms): 156 to 197 s each on one H100.", "r²SCAN force constants by finite differences, in our DFT code, 9 runs (169 atoms): 12 to 22 s each on one H200.", "rough r²SCAN relaxations of a search, in our DFT code, 106 runs (168 to 169 atoms): 162 to 3,129 s each on 4 vCPUs (AMD EPYC, Intel Xeon).", "r²SCAN relaxation and single point, in our DFT code, 5 runs (168 to 169 atoms): 199 to 599 s each on 8 vCPUs (AMD EPYC, Intel Xeon).", "HSE06 relaxation and single point, in our DFT code, 3 runs (169 atoms): 26 to 30 s each on one H100.", "r²SCAN force constants by finite differences, in our DFT code, 3 runs (169 atoms): 368 to 974 s each on 8 vCPUs (AMD EPYC, Intel Xeon)."]}